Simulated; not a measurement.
{"formula": "ScNb2Ge2", "space_group": "P4/mbm", "property": "relaxed structure and formation energy", "method": {"name": "r²SCAN", "program": "dft", "known_error": "On alloys and other crystals with few anions or none in our tests, it missed measured formation enthalpies by 0.05 eV per atom and volumes by 1.5% on average. Its competing phases and elements may have used any of our builds. Put on one zero, their energies agreed within 0.13 meV per atom in nine of ten, but about one magnetic run in fifty ended in another state."}, "notes": ["A learned potential took the relaxation's first steps, and DFT finished it. No distortion of lower symmetry was looked for, except any that an order of spins or orbitals brings, so the crystal may be unstable against one.", "The hull is built from a list of measured and predicted phases of these elements, in the same method. Most of those were relaxed by a learned potential and then loosely by DFT, which in a few left the potential's cell as it was.", "In our tests the cohesive energies of 22 transition metals missed by 0.4 eV per atom on average, and a compound carries its elements' errors in proportion.", "The states at the Fermi level are averaged over about 0.1 eV.", "The formation energy is relative to hcp Sc (ferromagnetic in r²SCAN, unlike the real metal; the moments lower that metal by about 40 meV per Sc atom), bcc Nb and diamond Ge.", "Our list of phases has no other structure of this formula, so none was compared."], "structure": {"cell": {"a": 7.015, "c": 3.523}, "sites": [["Sc", "2a", 0, 0, 0], ["Nb", "4h", 0.165, 0.665, 0.5], ["Ge", "4g", 0.3684, 0.8684, 0]], "relaxed_in": "r²SCAN", "before_relaxation": {"source": "a calculated one from the Alexandria database", "space_group": "P4/mbm", "cell": {"a": 7.057, "c": 3.532}, "sites": [["Sc", "2a", 0, 0, 0], ["Nb", "4h", 0.1652, 0.6652, 0.5], ["Ge", "4g", 0.3681, 0.8681, 0]]}}, "values": {"formation_energy_eV_per_atom": -0.616, "energy_above_hull_meV_per_atom": 102, "cohesive_energy_eV_per_atom": 5.55, "band_gap_eV": 0.0, "states_at_fermi_level_per_eV_per_atom": 0.39, "unenhanced_sommerfeld_coefficient_mJ_per_K2_per_mol_of_atoms": 0.91, "density_g_per_cm3": 7.2, "volume_Å3_per_atom": 17.34, "magnetic_order": "none", "dimensions_of_bonding": 3, "is_polar": false, "nearest_neighbours_Å": {"Ge–Ge": 2.61, "Nb–Ge": 2.68, "Sc–Ge": 2.74}, "neighbours": {"Sc": "4 Ge at 2.74 Å, 8 Nb at 3.16 Å and 2 Sc at 3.52 Å", "Nb": "6 Ge (2 at 2.68 and 4 at 2.74 Å), 4 Sc at 3.16 Å and 1 Nb at 3.27 Å", "Ge": "1 Ge at 2.61 Å, 6 Nb (2 at 2.68 and 4 at 2.74 Å) and 2 Sc at 2.74 Å"}, "lowest_mixture_of_other_formulas": [{"formula": "Sc2Nb3Ge4", "space_group": "Pnma", "share_of_atoms": 0.6, "formation_energy_eV_per_atom": -0.785, "structure_is_from": "the Materials Project"}, {"formula": "Nb2Ge", "space_group": "Pnma", "share_of_atoms": 0.2, "formation_energy_eV_per_atom": -0.511, "structure_is_from": "Alexandria"}, {"formula": "ScNbGe", "space_group": "P4/nmm", "share_of_atoms": 0.2, "formation_energy_eV_per_atom": -0.723, "structure_is_from": "OQMD"}], "energy_above_that_mixture_meV_per_atom": 102}, "notes_on_the_results": {"notes": ["No lower state came from starting with parallel spins."]}, "run_times": {"relaxation_and_ground_state": ["The learned potential PET-MAD, first guess at the structure, which DFT may not use (10 atoms): 11 s on 4 vCPUs (Intel Xeon).", "r²SCAN single point, 5 runs (10 atoms): from 10 s (180 k-points, light settings) to 22 s (504 k-points) on 4 vCPUs (Intel Xeon), summing to 78 s.", "r²SCAN relaxation (10 atoms, 216 k-points, 5 steps): 26 s on 4 vCPUs (Intel Xeon).", "r²SCAN single point with band energies (10 atoms, 252 k-points, bands at 148 k-points): 13 s on 16 vCPUs (Intel Xeon).", "Together these used 11 vCPU-minutes."]}}